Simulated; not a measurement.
{"formula": "HfTiCo2Ir2Al2", "space_group": "P-4m2", "property": "magnetic moments under pressure", "method": {"name": "r²SCAN, from cells of slightly less and more volume with the shape and atoms relaxed, at 0 K", "program": "dft", "known_error": "In our tests of r²SCAN on three strongly magnetic metals, the net moment's fall with pressure was within 12% of the measured one in two of them, but three times too small in YFe₂, and in 29 crystals whose d ln m/d ln V was 1 or more, another meta-GGA found no magnetic order in half, and typically differed by a factor of two in the rest."}, "notes": ["The values leave out spin–orbit coupling.", "The remaining notes are on the crystal's structure and ground state.", "r²SCAN puts the magnetic metals Cr, Fe and Co too low in energy beside many of their compounds, so one that has been made can seem unstable, most of all where that element is among its competing phases.", "r²SCAN can give a metal moments that are too large, or that the real one lacks, and can choose the wrong order."], "structure": {"cell": {"a": 4.3, "c": 6.122}, "sites": [["Hf", "1a", 0, 0, 0], ["Ti", "1c", 0.5, 0.5, 0.5], ["Co", "2g", 0, 0.5, 0.2601], ["Ir", "2g", 0, 0.5, 0.7403], ["Al", "1b", 0.5, 0.5, 0], ["Al", "1d", 0, 0, 0.5]], "relaxed_in": "r²SCAN", "starting_structure": "a calculated one from the Open Quantum Materials Database"}, "values": {"log_moment_slope_with_log_volume": 1.14, "hydrostatic_bulk_modulus_GPa": 202}, "ground_state": {"method": "r²SCAN", "program": "dft", "energy_above_hull_meV_per_atom": 5, "magnetic_order": "antiferromagnetic"}, "notes_on_the_results": {"notes": ["With 2% less and more volume (steps of 0.02 in ln V), and the shape and atoms relaxed, in the same magnetic order, the pressure changes by +4.21 and −3.86 GPa, which is a bulk modulus of 202 GPa. Each 1% of volume changes a by 0.34% and c by 0.32%.", "The integral of the spin density's size, which is 0.46 μB per atom, changes by −2.27% when squeezed and by +2.28% when stretched, so d ln m/d ln V is 1.14."]}, "run_times": {"this_property": ["r²SCAN relaxation in a fixed cell, 5 runs (8 atoms, 768 k-points, spin-polarised): from 17 s (1 step) to 51 s (4 steps) on 16 vCPUs (AMD EPYC), summing to 2.4 min."]}}